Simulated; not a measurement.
{"title": "Electromigration barriers: the Ti vacancy on TiSi2(111)", "crystal": {"formula": "TiSi2", "structure": "C54", "space group": "Fddd (70)", "r²SCAN conventional cell's edges in Å, and its angles": [4.779, 8.228, 8.522, 90.0, 90.0, 90.0]}, "face": "An ideal cut, bare and relaxed, with no search for a reconstruction or segregation. It has Si outermost. Of this plane's 6 ideal cuts it's the lowest in r²SCAN, at the exact composition. Of the 5 densest lattice planes that were compared, this has the lowest r²SCAN surface energy, as the mean of a cut's two sides. Those cuts are all between whole layers. A face with only part of its top layer wasn't among them, and can be lower.", "method": "Plane-wave PAW DFT, in a periodic slab of 120 atoms, 8.4 Å thick, with its lowest layers held, about 15 Å of vacuum and a dipole correction, at the perfect crystal's lattice at 0 K, with no spin–orbit coupling or zero-point energy. The learned potential PET-MAD proposed the starting structures, and gives none of the values. Structures and vibrations are r²SCAN's, without spin, with 0.25 eV of Gaussian smearing and k-points about 0.23 Å⁻¹ apart. Energies are single points on an interpolated mesh that is twice as fine, extrapolated from 0.15 eV of smearing to none, each with a search for lower electronic and magnetic states at 0.41 Å⁻¹. PBEsol and RPBE take those structures, scaled to their own volumes of the crystal. The smooth cutoff's middle is 360 eV in r²SCAN and 360 eV in the others. In our usual cell, of 90 sites, the defect came too near its own image, so the whole search was repeated in this wider one. The runs below include every cell's, and our tests of size began from the usual cells. The chemical potentials come from a bulk cell of 96 sites. The vibrations of form 2 were run separately, in 9 minutes on an H100, and aren't among its listed runs.", "lab_check": "This method missed its lab check. The main method differed from 11 measured barriers of a metal's own adatom, on faces of Al, Cu, Ir, Rh and W, by 22% on average (9 too high), and gave no value for 1 more. Our limit for passing is 20%. Vacancies, formation energies and compounds' faces are unchecked.", "our_tests": "In r²SCAN, on pure metals, larger slabs moved 47 defects' easiest barriers on average by 5% of their mean size (0.29 eV at most, and 8 by over 10%), their formation energies by 10% (0.22 eV, and 22), and 39 activation energies by 4% (0.28 eV, and 7). Denser k-points moved barriers and activation energies by under 1% on average, and δD's prefactor by up to twofold. Compounds' faces weren't tested so. A search can miss a lower form or route. ", "about": "As this defect travels it carries 1 Ti atom the other way. A migration barrier is the highest saddle of the lowest route found on which the defect advances without end, over the lowest form that has the same atoms, which needn't lie on that route. How much it carries depends on its number too, so the activation energy adds its formation energy, with atoms taken from or given to the bulk. That is an effective energy at 300 °C, with the chemical potentials that the bulk's single defects set at the exact composition. δD is its number per area in equilibrium, with its vibrations' entropy, times its diffusion coefficient and an atom's volume, on a terrace with no steps or thermal expansion. Neither δD nor the activation energy is given where it forms for under 0.15 eV in this slab, since a face with so cheap a defect wouldn't stay as it was cut. Rates are from classical harmonic transition-state theory, with the forms in equilibrium with each other, and are poor for barriers under about 0.15 eV. All methods use r²SCAN's vibrations of all the free atoms, in which any mode under 1.0 THz counts as that, but for a saddle's unstable one. Diffusion is that of a walk on the listed hops. A hop with no prefactor of its own takes that of r²SCAN's limiting one, and a form with no vibrations of its own takes the entropy of r²SCAN's lowest. The walk's count of parallel paths can be threefold off. The temperatures stand for a working chip, an accelerated test and the hottest step in making its wiring, at zero pressure. The current's force isn't calculated here. Lengths are in Å, volumes in Å³, charges in e and moments in μB. Bader charges are rough, and are left out where the program found their basins unstable.", "search": {"about": "The potential tried hops of near atoms of either element into an empty site, and of two in a chain where one alone fell back. The defect had to stay within about 5 Å across, with at most three further misplaced atoms or empty sites, and no deeper than 1.6 Å. It sought no saddle over 7 eV. r²SCAN screened the likely hops by single points, and refined the lowest routes by climbing-image elastic bands.", "on the potential": {"forms": 60, "elastic bands": 798}, "in r²SCAN": {"single points": 42, "relaxations": 22, "elastic bands": 32}}, "supercell": [[-1.1573, 14.2064, 0.0], [-13.072, 4.7355, 0.0], [0.0, 0.0, 24.0]], "top layers of the clean face, in r²SCAN": {"Si": {"mean Bader charge": -0.64}, "Ti": {"mean Bader charge": 1.26}}, "forms, with energies over each method's lowest": [{"form": 1, "energy, eV": {"r²SCAN": 0.0, "PBEsol": 0.0, "RPBE": 0.0}, "in r²SCAN": {"parts": [{"part": "Ti vacancy", "site's depth under the top": 1.0, "neighbours": {"Si": "1 at 2.25, 1 at 2.27, 1 at 2.31, 1 at 2.43, 2 at 2.65, 1 at 2.85, 1 at 2.96", "Ti": "1 at 3.16"}, "neighbours in the perfect cell": {"Si": "1 at 2.48, 2 at 2.54, 1 at 2.56, 1 at 2.65, 1 at 2.68, 1 at 2.80, 1 at 2.82", "Ti": "1 at 3.11"}, "neighbours' mean Bader charges": {"Si": -0.49, "Ti": 1.3}}], "structure": {"elements, in order": "Si32Ti16Si48Ti23", "positions": [[-8.2493, 9.6498, 6.8254], [-10.628, 11.5668, 7.7549], [-9.4946, 13.7993, 8.0337], [-8.316, 10.9809, 8.9632], [-7.0493, 14.3853, 6.8254], [-9.428, 16.3023, 7.7549], [-7.1373, 4.3284, 8.0337], [-7.116, 15.7164, 8.9632], [-4.692, 4.9144, 6.8254], [-7.0707, 6.8314, 7.7549], [-5.9373, 9.0639, 8.0337], [-4.7587, 6.2455, 8.9632], [-3.492, 9.6498, 6.8254], [-5.8707, 11.5668, 7.7549], [-4.7373, 13.7993, 8.0337], [-3.5587, 10.9809, 8.9632], [-2.292, 14.3853, 6.8254], [-3.5133, 2.0959, 7.7549], [-2.3799, 4.3284, 8.0337], [-1.2013, 1.51, 8.9632], [-13.0067, 9.6498, 6.8254], [-2.3133, 6.8314, 7.7549], [-1.1799, 9.0639, 8.0337], [-13.0734, 10.9809, 8.9632], [-11.8067, 14.3853, 6.8254], [-1.1133, 11.5668, 7.7549], [-11.8946, 4.3284, 8.0337], [-11.8734, 15.7164, 8.9632], [-9.4493, 4.9144, 6.8254], [-11.828, 6.8314, 7.7549], [-10.6946, 9.0639, 8.0337], [-9.516, 6.2455, 8.9632], [-8.272, 12.1753, 6.5], [-7.0933, 13.1908, 9.2886], [-5.9147, 2.7044, 6.5], [-4.736, 3.7199, 9.2886], [-4.7147, 7.4399, 6.5], [-3.536, 8.4554, 9.2886], [-3.5147, 12.1753, 6.5], [-2.336, 13.1908, 9.2886], [-1.1573, 2.7044, 6.5], [-13.0507, 8.4554, 9.2886], [-13.0294, 12.1753, 6.5], [-11.8507, 13.1908, 9.2886], [-11.8294, 16.9108, 6.5], [-9.4933, 3.7199, 9.2886], [-9.472, 7.4399, 6.5], [-8.2933, 8.4554, 9.2886], [-9.4309, 12.5615, 10.4768], [-8.2545, 9.8164, 11.5027], [-7.0914, 12.0715, 11.8569], [-9.6092, 13.9375, 12.4333], [-7.1516, 11.1222, 14.1263], [-9.1893, 13.8595, 14.6774], [-7.1037, 3.1108, 10.4674], [-7.0521, 14.5545, 11.5477], [-4.7836, 2.582, 11.728], [-7.1615, 4.4646, 12.5113], [-6.091, 15.4268, 14.0283], [-7.0816, 4.2913, 14.8571], [-5.8997, 7.8416, 10.4511], [-4.7175, 5.0665, 11.4922], [-3.5802, 7.2706, 11.7631], [-5.9614, 9.1464, 12.5082], [-3.6141, 6.1186, 14.2244], [-5.8804, 9.2181, 14.8455], [-4.7138, 12.5705, 10.4305], [-3.518, 9.7822, 11.4924], [-2.3792, 12.0088, 11.764], [-4.6854, 13.8524, 12.4981], [-2.3932, 10.8738, 14.2358], [-4.6809, 13.8045, 14.849], [-2.345, 3.1026, 10.4673], [-2.3249, 14.5149, 11.4985], [-13.116, 7.2743, 11.7615], [-2.3834, 4.4376, 12.5225], [-13.1435, 6.1516, 14.216], [-2.3463, 4.1657, 14.8653], [-1.1467, 7.8357, 10.4699], [-13.0334, 9.7841, 11.4989], [-11.9068, 12.0101, 11.7613], [-1.1841, 9.1756, 12.5186], [-11.918, 10.8784, 14.2015], [-1.0981, 8.967, 14.8578], [-13.0198, 17.3138, 10.4679], [-11.8419, 14.5283, 11.5074], [-10.7164, 16.7534, 11.7649], [-11.9065, 4.4448, 12.5225], [-10.7144, 15.6426, 14.2796], [-12.9968, 18.4601, 14.8717], [-10.6587, 7.8403, 10.4788], [-9.4796, 5.0643, 11.4948], [-8.3506, 7.2964, 11.7866], [-10.7012, 9.1818, 12.5336], [-8.3787, 6.1977, 14.2426], [-10.6349, 8.9639, 14.8831], [-10.6835, 10.3855, 10.2124], [-9.5129, 11.4196, 13.1191], [-9.4874, 15.1203, 10.2046], [-8.3552, 16.1601, 13.1322], [-4.7716, 3.8305, 13.9103], [-7.1422, 5.656, 10.2085], [-5.9364, 6.644, 13.1595], [-3.5605, 8.6081, 13.9116], [-5.9444, 10.3893, 10.2167], [-4.7227, 11.3635, 13.1731], [-2.3615, 13.3406, 13.9179], [-4.741, 15.1139, 10.2137], [-2.4151, 1.9136, 13.1426], [-13.076, 8.6167, 13.9156], [-2.379, 5.6449, 10.2059], [-1.1866, 6.6644, 13.1431], [-11.825, 13.3485, 13.9268], [-1.1845, 10.3852, 10.2058], [-13.0684, 16.1467, 13.1616], [-9.5218, 3.9044, 13.9052], [-11.8953, 5.6508, 10.2054], [-10.711, 6.6678, 13.1455], [-8.2949, 8.6858, 13.9419]]}}}, {"form": 2, "energy, eV": {"r²SCAN": 0.14, "PBEsol": 0.08, "RPBE": 0.1}, "in r²SCAN": {"parts": [{"part": "Ti vacancy", "site's depth under the top": 1.0}], "other atoms far off any site, with that distance": [["Si", 0.81]], "its vibrations' entropy over form 1's, in k": 0.8, "its share of these defects at 300 °C": 0.12}}, {"form": 3, "energy, eV": {"r²SCAN": 0.22, "PBEsol": 0.29, "RPBE": 0.15}, "in r²SCAN": {"parts": [{"part": "Si vacancy", "site's depth under the top": 0.0}, {"part": "Ti vacancy", "site's depth under the top": 1.0}, {"part": "Si adatom", "height over the top": 0.54, "straight beneath": "no atom", "neighbours": {"Si": "1 at 2.35, 1 at 2.40, 1 at 2.46"}}], "the parts' distances from each other": [2.65, 2.48, 1.54], "other atoms far off any site, with that distance": [["Si", 0.65]]}}, {"form": 4, "energy, eV": {"r²SCAN": 0.34, "PBEsol": 0.19, "RPBE": 0.24}, "in r²SCAN": {"parts": [{"part": "Si vacancy", "site's depth under the top": 0.0}, {"part": "Si on Ti's site", "site's depth under the top": 1.0}], "the parts' distances from each other, from an antisite's lattice site": [2.65]}}, {"form": 5, "energy, eV": {"r²SCAN": 0.48, "PBEsol": 0.43, "RPBE": 0.37}, "in r²SCAN": {"parts": [{"part": "Si vacancy", "site's depth under the top": 0.0}, {"part": "Ti vacancy", "site's depth under the top": 1.0}, {"part": "Si adatom", "height over the top": 0.71, "straight beneath": "no atom", "neighbours": {"Si": "1 at 2.39, 1 at 2.47, 1 at 2.61", "Ti": "1 at 2.69, 1 at 2.84"}}], "the parts' distances from each other": [2.65, 3.23, 3.97]}}, {"form": 6, "energy, eV": {"r²SCAN": 0.65, "PBEsol": 0.59, "RPBE": 0.53}, "in r²SCAN": {"parts": [{"part": "Si vacancy", "site's depth under the top": 0.0}, {"part": "Ti vacancy", "site's depth under the top": 1.0}, {"part": "Si adatom", "height over the top": 0.68, "straight beneath": "no atom", "neighbours": {"Si": "1 at 2.45, 1 at 2.47, 1 at 2.85", "Ti": "1 at 2.67, 1 at 2.82"}}], "the parts' distances from each other": [2.53, 3.11, 3.81]}}, {"form": 7, "energy, eV": {"r²SCAN": 0.66, "PBEsol": 0.7, "RPBE": 0.54}, "in r²SCAN": {"parts": [{"part": "Ti vacancy", "site's depth under the top": 1.0}], "other atoms far off any site, with that distance": [["Si", 1.96], ["Si", 0.96]]}}, {"form": 8, "energy, eV": {"r²SCAN": 0.7, "PBEsol": 0.77, "RPBE": 0.56}, "in r²SCAN": {"parts": [{"part": "Si vacancy", "site's depth under the top": 0.0}, {"part": "Ti vacancy", "site's depth under the top": 1.0}, {"part": "Si adatom", "height over the top": 0.9, "straight beneath": "Si, 8.0 down", "neighbours": {"Si": "1 at 2.26, 1 at 2.31", "Ti": "1 at 2.77, 1 at 2.90"}}], "the parts' distances from each other": [2.53, 2.87, 4.27]}}, {"form": 9, "energy, eV": {"r²SCAN": 0.82, "PBEsol": 0.81, "RPBE": 0.68}, "in r²SCAN": {"parts": [{"part": "Si vacancy", "site's depth under the top": 0.0}, {"part": "Ti vacancy", "site's depth under the top": 1.0}, {"part": "Si adatom", "height over the top": 0.64, "straight beneath": "no atom", "neighbours": {"Si": "1 at 2.35, 1 at 2.40", "Ti": "1 at 2.51, 1 at 2.70"}}], "the parts' distances from each other": [2.53, 2.04, 3.89], "other atoms far off any site, with that distance": [["Si", 0.88], ["Si", 0.84]]}}, {"form": 10, "energy, eV": {"r²SCAN": 1.18, "PBEsol": 1.38, "RPBE": 1.06}, "in r²SCAN": {"parts": [{"part": "Si vacancy", "site's depth under the top": 0.6}, {"part": "Ti vacancy", "site's depth under the top": 1.0}, {"part": "Si adatom", "height over the top": 0.83, "straight beneath": "no atom", "neighbours": {"Si": "1 at 2.37, 2 at 2.41", "Ti": "1 at 2.65, 1 at 2.86"}}], "the parts' distances from each other": [2.48, 3.8, 4.04], "other atoms far off any site, with that distance": [["Si", 0.94]]}}, {"form": 11, "energy, eV": {"r²SCAN": 1.28, "PBEsol": 1.34, "RPBE": 1.09}, "in r²SCAN": {"parts": [{"part": "Si vacancy", "site's depth under the top": 0.0}, {"part": "Si vacancy", "site's depth under the top": 0.6}, {"part": "Si on Ti's site", "site's depth under the top": 1.0}, {"part": "Si adatom", "height over the top": 0.77, "straight beneath": "Si, 7.9 down", "neighbours": {"Si": "1 at 2.27, 1 at 2.31", "Ti": "1 at 2.71, 1 at 2.90"}}], "the parts' distances from each other, from an antisite's lattice site": [4.01, 2.53, 2.66, 2.56, 3.51, 3.92], "other atoms far off any site, with that distance": [["Si", 0.62]]}}, {"form": 12, "energy, eV": {"r²SCAN": 1.36, "PBEsol": 1.42, "RPBE": 1.21}, "in r²SCAN": {"parts": [{"part": "Si vacancy", "site's depth under the top": 0.6}, {"part": "Ti vacancy", "site's depth under the top": 1.0}, {"part": "Si adatom", "height over the top": 0.65, "straight beneath": "no atom", "neighbours": {"Si": "1 at 2.36, 1 at 2.56", "Ti": "1 at 2.63, 1 at 2.69"}}], "the parts' distances from each other": [2.48, 2.72, 4.05]}}, {"form": 13, "energy, eV": {"r²SCAN": 1.36, "PBEsol": 1.5, "RPBE": 1.21}, "in r²SCAN": {"parts": [{"part": "Si vacancy", "site's depth under the top": 0.6}, {"part": "Ti vacancy", "site's depth under the top": 1.0}, {"part": "Si adatom", "height over the top": 0.91, "straight beneath": "Si, 8.0 down", "neighbours": {"Si": "2 at 2.35, 1 at 2.49", "Ti": "1 at 2.83, 1 at 2.92"}}], "the parts' distances from each other": [2.56, 3.68, 4.03]}}, {"form": 14, "energy, eV": {"r²SCAN": 1.56, "PBEsol": 1.67, "RPBE": 1.38}, "in r²SCAN": {"parts": [{"part": "Si vacancy", "site's depth under the top": 0.6}, {"part": "Ti vacancy", "site's depth under the top": 1.0}, {"part": "Si adatom", "height over the top": 0.89, "straight beneath": "Si, 8.0 down", "neighbours": {"Si": "1 at 2.35, 1 at 2.37, 1 at 2.50", "Ti": "1 at 2.81, 1 at 2.92"}}], "the parts' distances from each other": [2.56, 3.66, 4.03], "other atoms far off any site, with that distance": [["Si", 0.76]]}}, {"form": 15, "energy, eV": {"r²SCAN": 2.42, "PBEsol": 2.29, "RPBE": 2.17}, "in r²SCAN": {"parts": [{"part": "Si vacancy", "site's depth under the top": 0.0}, {"part": "Ti vacancy", "site's depth under the top": 1.0}, {"part": "Si on Ti's site", "site's depth under the top": 1.0}, {"part": "Ti on Si's site", "site's depth under the top": 0.6}, {"part": "Si adatom", "height over the top": 0.66, "straight beneath": "no atom", "neighbours": {"Si": "1 at 2.38, 1 at 2.41, 1 at 2.57", "Ti": "1 at 2.72, 1 at 2.75, 1 at 2.81"}}], "the parts' distances from each other, from an antisite's lattice site": [6.34, 2.65, 3.82, 5.72, 4.89, 2.56, 3.99, 2.48, 3.67, 3.29], "other atoms far off any site, with that distance": [["Si", 1.1], ["Si", 0.97], ["Si", 0.79]]}}, {"form": 16, "energy, eV": {"r²SCAN": 2.71, "PBEsol": 2.59, "RPBE": 2.49}, "in r²SCAN": {"parts": [{"part": "Ti vacancy", "site's depth under the top": 1.0}, {"part": "Si on Ti's site", "site's depth under the top": 1.0}, {"part": "Ti on Si's site", "site's depth under the top": 0.6}], "the parts' distances from each other, from an antisite's lattice site": [4.89, 2.48, 2.56], "other atoms far off any site, with that distance": [["Si", 0.84], ["Si", 0.69]]}}], "hops, with energies likewise": [{"hop": 1, "from form": 1, "to form": 2, "moves": ["Si goes 0.86 Å"], "saddle, eV": {"r²SCAN": 0.13, "PBEsol": 0.07, "RPBE": 0.1}}, {"hop": 2, "from form": 2, "to form": 4, "moves": ["Si goes 1.92 Å, from Si's site to Ti's site"], "saddle, eV": {"r²SCAN": 0.56, "PBEsol": 0.37, "RPBE": 0.45}}, {"hop": 3, "from form": 1, "to form": 7, "moves": ["Si goes 2.25 Å, from Si's site to off the sites"], "saddle, eV": {"r²SCAN": 0.73, "PBEsol": 0.71, "RPBE": 0.62}}, {"hop": 4, "from form": 1, "to form": 4, "moves": ["Si goes 2.23 Å, from Si's site to Si's site", "Si goes 1.92 Å, from Si's site to Ti's site"], "saddle, eV": {"r²SCAN": 0.84, "PBEsol": 0.76, "RPBE": 0.71}}, {"hop": 5, "from form": 9, "to form": 7, "moves": ["Si goes 0.95 Å, from off the sites to Si's site"], "saddle, eV": {"r²SCAN": 0.82, "PBEsol": 0.81, "RPBE": 0.67}}, {"hop": 6, "from form": 7, "to form": 6, "moves": ["Si goes 1.79 Å", "Si goes 1.16 Å, from off the sites to Si's site"], "saddle, eV": {"r²SCAN": 0.92, "PBEsol": 0.9, "RPBE": 0.8}}, {"hop": 7, "from form": 2, "to form": 5, "moves": ["Si goes 2.79 Å, from Si's site to off the sites"], "saddle, eV": {"r²SCAN": 0.99, "PBEsol": 1.0, "RPBE": 0.86}}, {"hop": 8, "from form": 1, "to form": 8, "moves": ["Si goes 2.82 Å, from Si's site to off the sites"], "saddle, eV": {"r²SCAN": 1.23, "PBEsol": 1.18, "RPBE": 1.05}}, {"hop": 9, "from form": 11, "to form": 8, "moves": ["Si goes 1.93 Å, from Ti's site to Si's site"], "saddle, eV": {"r²SCAN": 1.46, "PBEsol": 1.43, "RPBE": 1.21}}, {"hop": 10, "from form": 12, "to form": 10, "moves": ["Si goes 1.78 Å", "Si goes 1.31 Å, from Si's site to off the sites"], "saddle, eV": {"r²SCAN": 1.44, "PBEsol": 1.51, "RPBE": 1.28}}, {"hop": 11, "from form": 1, "to form": 12, "moves": ["Si goes 2.82 Å, from Si's site to off the sites"], "saddle, eV": {"r²SCAN": 1.49, "PBEsol": 1.54, "RPBE": 1.35}}, {"hop": 12, "from form": 13, "to form": 14, "moves": ["Si goes 0.91 Å", "Si goes 0.67 Å"], "saddle, eV": {"r²SCAN": 1.58, "PBEsol": 1.67, "RPBE": 1.4}}, {"hop": 13, "from form": 11, "to form": 13, "moves": ["Si goes 2.65 Å, from Ti's site to Si's site"], "saddle, eV": {"r²SCAN": 1.77, "PBEsol": 1.77, "RPBE": 1.56}}, {"hop": 14, "from form": 10, "to form": 15, "moves": ["Ti goes 2.58 Å, from Ti's site to Si's site", "Si goes 1.74 Å, from Si's site to off the sites"], "saddle, eV": {"r²SCAN": 2.83, "PBEsol": 2.81, "RPBE": 2.6}, "r²SCAN Vineyard prefactor from form 1, THz": 310.0}, {"hop": 15, "from form": 1, "to form": 16, "moves": ["Ti goes 2.61 Å, from Ti's site to Si's site", "Si goes 2.48 Å, from Si's site to Ti's site", "Si swings aside and back"], "saddle, eV": {"r²SCAN": 2.86, "PBEsol": 2.68, "RPBE": 2.62}}, {"hop": 16, "from form": 13, "to form": 15, "moves": ["Ti goes 2.48 Å, from Ti's site to Si's site", "Si goes 1.64 Å, from Si's site to off the sites"], "saddle, eV": {"r²SCAN": 2.84, "PBEsol": 2.9, "RPBE": 2.65}, "r²SCAN Vineyard prefactor from form 1, THz": 410.0}, {"hop": 17, "from form": 5, "to form": 7, "moves": ["Ti goes 4.81 Å, from Ti's site to Ti's site", "Si goes 1.73 Å", "Si goes 1.34 Å, from Si's site to off the sites"], "saddle, eV": {"r²SCAN": 2.86, "PBEsol": 2.84, "RPBE": 2.63}, "r²SCAN Vineyard prefactor from form 1, THz": 840.0, "note": "To within 0.15 Å, its saddle is also that of hop 18, and they share its rate in the diffusion."}, {"hop": 18, "from form": 6, "to form": 1, "moves": ["Ti goes 4.75 Å, from Ti's site to Ti's site", "Si goes 3.2 Å, from off the sites to Si's site"], "saddle, eV": {"r²SCAN": 2.86, "PBEsol": 2.84, "RPBE": 2.63}, "r²SCAN Vineyard prefactor from form 1, THz": 850.0, "note": "To within 0.15 Å, its saddle is also that of hop 17, and they share its rate in the diffusion."}, {"hop": 19, "from form": 1, "to form": 16, "moves": ["Si goes 2.48 Å, from Si's site to Si's site", "Si goes 2.3 Å, from Si's site to Ti's site", "Ti goes 2.18 Å, from Ti's site to Si's site"], "saddle, eV": {"r²SCAN": 3.01, "PBEsol": 2.99, "RPBE": 2.78}, "r²SCAN Vineyard prefactor from form 1, THz": 29.0}], "directions": {"along [-110]": {"note": "In r²SCAN the lowest routes run no nearer than 76° to this direction, and count by their component. To go straight that way takes a higher hop.", "the hops in one period of r²SCAN's route, each in some orientation and sense": [16, 14, 10, 11, 8, 9, 13], "limiting hop": {"r²SCAN": 16, "PBEsol": 18, "RPBE": 17}, "migration barrier, eV": {"r²SCAN": 2.84, "PBEsol": 2.84, "RPBE": 2.63, "spread": "0.21 eV, or 8% of their mean size"}, "activation energy, with its formation, eV": {"r²SCAN": 3.96, "PBEsol": 3.91, "RPBE": 3.58, "spread": "0.38 eV, or 10% of their mean size"}, "rates": {"r²SCAN unstable mode, i THz": 2.5, "r²SCAN Vineyard prefactor from form 1, in the fixed cell, THz": 410.0, "prefactor in a method with another limiting hop or lowest form, from r²SCAN's vibrations of those, as used, THz": {"PBEsol": 850.0, "RPBE": 840.0}, "log10 of the passages over one such saddle each way, per second, over the number of defects in the lowest form": {"100 °C": {"r²SCAN": -23.7, "PBEsol": -23.4, "RPBE": -20.6, "spread": 3.1}, "300 °C": {"r²SCAN": -10.3, "PBEsol": -10.0, "RPBE": -8.2, "spread": 2.1}, "400 °C": {"r²SCAN": -6.6, "PBEsol": -6.3, "RPBE": -4.8, "spread": 1.8}}}, "log10 of the defect's own diffusion coefficient at 300 °C, in cm²/s": {"r²SCAN": -25.0, "PBEsol": -24.8, "RPBE": -23.0}, "log10 of δD, in cm³/s": {"100 °C": {"r²SCAN": -60.7, "PBEsol": -60.0, "RPBE": -55.4, "spread": 5.3}, "300 °C": {"r²SCAN": -41.9, "PBEsol": -41.5, "RPBE": -38.5, "spread": 3.4}, "400 °C": {"r²SCAN": -36.7, "PBEsol": -36.4, "RPBE": -33.8, "spread": 2.9}}, "limiting saddle, in r²SCAN": {"moving atoms": [{"element": "Ti", "off the straight line": 0.27, "neighbours": {"Si": "1 at 2.59, 1 at 2.68, 2 at 2.76, 1 at 2.78", "Ti": "1 at 2.80, 1 at 3.00"}, "Bader charge": 1.2, "moment": 0.8}, {"element": "Si", "off the straight line": 0.21, "neighbours": {"Si": "2 at 2.39", "Ti": "1 at 2.59, 1 at 2.78, 1 at 2.92"}, "Bader charge": -0.51}], "structure": {"elements, in order": "Si32Ti16Si48Ti23", "positions": [[-8.2493, 9.6498, 6.8254], [-10.628, 11.5668, 7.7549], [-9.4946, 13.7993, 8.0337], [-8.316, 10.9809, 8.9632], [-7.0493, 14.3853, 6.8254], [-9.428, 16.3023, 7.7549], [-7.1373, 4.3284, 8.0337], [-7.116, 15.7164, 8.9632], [-4.692, 4.9144, 6.8254], [-7.0707, 6.8314, 7.7549], [-5.9373, 9.0639, 8.0337], [-4.7587, 6.2455, 8.9632], [-3.492, 9.6498, 6.8254], [-5.8707, 11.5668, 7.7549], [-4.7373, 13.7993, 8.0337], [-3.5587, 10.9809, 8.9632], [-2.292, 14.3853, 6.8254], [-3.5133, 2.0959, 7.7549], [-2.3799, 4.3284, 8.0337], [-1.2013, 1.51, 8.9632], [-13.0067, 9.6498, 6.8254], [-2.3133, 6.8314, 7.7549], [-1.1799, 9.0639, 8.0337], [-13.0734, 10.9809, 8.9632], [-11.8067, 14.3853, 6.8254], [-1.1133, 11.5668, 7.7549], [-11.8946, 4.3284, 8.0337], [-11.8734, 15.7164, 8.9632], [-9.4493, 4.9144, 6.8254], [-11.828, 6.8314, 7.7549], [-10.6946, 9.0639, 8.0337], [-9.516, 6.2455, 8.9632], [-8.272, 12.1753, 6.5], [-7.0933, 13.1908, 9.2886], [-5.9147, 2.7044, 6.5], [-4.736, 3.7199, 9.2886], [-4.7147, 7.4399, 6.5], [-3.536, 8.4554, 9.2886], [-3.5147, 12.1753, 6.5], [-2.336, 13.1908, 9.2886], [-1.1573, 2.7044, 6.5], [-13.0507, 8.4554, 9.2886], [-13.0294, 12.1753, 6.5], [-11.8507, 13.1908, 9.2886], [-11.8294, 16.9108, 6.5], [-9.4933, 3.7199, 9.2886], [-9.472, 7.4399, 6.5], [-8.2933, 8.4554, 9.2886], [-9.4445, 12.5674, 10.4492], [-8.2697, 9.8237, 11.4993], [-7.0991, 12.0883, 11.8671], [-9.5925, 13.9049, 12.4274], [-7.1425, 11.0111, 14.1105], [-9.0953, 13.8861, 14.6807], [-7.0607, 3.1136, 10.4669], [-7.0776, 14.5558, 11.4518], [-4.7685, 2.4996, 11.9394], [-7.2767, 4.5273, 12.4455], [-8.7297, 16.3855, 15.5349], [-6.6319, 4.2478, 14.6759], [-5.8899, 7.8504, 10.4598], [-4.7164, 5.0811, 11.5223], [-3.5859, 7.299, 11.7103], [-5.9796, 9.1889, 12.5016], [-3.6184, 5.9289, 14.0074], [-5.8697, 9.1159, 14.843], [-4.6983, 12.5812, 10.4654], [-3.523, 9.7954, 11.4882], [-2.3792, 12.0067, 11.7705], [-4.8428, 13.9022, 12.5396], [-2.3871, 10.8302, 14.2363], [-4.6047, 14.1702, 14.8231], [-2.3719, 3.1028, 10.49], [-2.3338, 14.4887, 11.4946], [-13.1012, 7.2624, 11.7858], [-2.2334, 4.4257, 12.5566], [-13.1061, 6.1257, 14.2272], [-2.855, 3.8002, 14.7819], [-1.1422, 7.839, 10.4686], [-13.0208, 9.7827, 11.5007], [-11.9036, 12.0102, 11.7581], [-1.1772, 9.1946, 12.5118], [-11.9456, 10.8562, 14.213], [-1.1089, 8.8785, 14.8473], [-13.0375, 17.3147, 10.4539], [-11.8517, 14.53, 11.5081], [-10.7563, 16.775, 11.7522], [-11.8634, 4.4448, 12.5172], [-10.7417, 15.6044, 14.3387], [-12.9441, 18.437, 14.855], [-10.6602, 7.842, 10.4775], [-9.4955, 5.0736, 11.4939], [-8.3576, 7.2937, 11.777], [-10.7259, 9.178, 12.54], [-8.2452, 6.0971, 14.2445], [-10.6571, 8.9343, 14.885], [-10.6827, 10.3851, 10.2139], [-9.5198, 11.4112, 13.1275], [-9.4909, 15.134, 10.1995], [-8.4083, 16.1567, 12.9207], [-4.9882, 2.032, 14.5687], [-7.1357, 5.6711, 10.1899], [-5.9549, 6.6938, 13.105], [-3.5532, 8.5352, 13.9015], [-5.9485, 10.4015, 10.2106], [-4.7204, 11.363, 13.188], [-2.3657, 13.3134, 13.9449], [-4.7397, 15.1147, 10.2216], [-2.3623, 1.8719, 13.1204], [-13.1273, 8.6015, 13.9508], [-2.3766, 5.641, 10.2045], [-1.1872, 6.7055, 13.0804], [-11.8187, 13.334, 13.9269], [-1.1895, 10.3872, 10.2022], [-13.0539, 16.1505, 13.1592], [-9.3975, 3.8418, 13.9623], [-11.8993, 5.6535, 10.2075], [-10.7013, 6.6774, 13.1698], [-8.3044, 8.6315, 13.9357]]}}}, "across [-110]": {"note": "In r²SCAN the lowest routes run no nearer than 14° to this direction, and count by their component. To go straight that way takes a higher hop.", "the hops in one period of r²SCAN's route, each in some orientation and sense": [16, 14, 10, 11, 8, 9, 13], "limiting hop": {"r²SCAN": 16, "PBEsol": 16, "RPBE": 16}, "migration barrier, eV": {"r²SCAN": 2.84, "PBEsol": 2.9, "RPBE": 2.65, "spread": "0.25 eV, or 9% of their mean size"}, "activation energy, with its formation, eV": {"r²SCAN": 3.96, "PBEsol": 3.97, "RPBE": 3.6, "spread": "0.37 eV, or 10% of their mean size"}, "rates": {"r²SCAN unstable mode, i THz": 2.5, "r²SCAN Vineyard prefactor from form 1, in the fixed cell, THz": 410.0, "log10 of the passages over one such saddle each way, per second, over the number of defects in the lowest form": {"100 °C": {"r²SCAN": -23.7, "PBEsol": -24.5, "RPBE": -21.2, "spread": 3.3}, "300 °C": {"r²SCAN": -10.3, "PBEsol": -10.9, "RPBE": -8.7, "spread": 2.2}, "400 °C": {"r²SCAN": -6.6, "PBEsol": -7.1, "RPBE": -5.2, "spread": 1.9}}}, "log10 of the defect's own diffusion coefficient at 300 °C, in cm²/s": {"r²SCAN": -25.4, "PBEsol": -25.8, "RPBE": -23.6}, "log10 of δD, in cm³/s": {"100 °C": {"r²SCAN": -61.0, "PBEsol": -61.2, "RPBE": -56.1, "spread": 5.1}, "300 °C": {"r²SCAN": -42.4, "PBEsol": -42.5, "RPBE": -39.2, "spread": 3.3}, "400 °C": {"r²SCAN": -37.2, "PBEsol": -37.3, "RPBE": -34.5, "spread": 2.8}}, "limiting saddle, in r²SCAN": {"moving atoms": [{"element": "Ti", "off the straight line": 0.27, "neighbours": {"Si": "1 at 2.59, 1 at 2.68, 2 at 2.76, 1 at 2.78", "Ti": "1 at 2.80, 1 at 3.00"}, "Bader charge": 1.2, "moment": 0.8}, {"element": "Si", "off the straight line": 0.21, "neighbours": {"Si": "2 at 2.39", "Ti": "1 at 2.59, 1 at 2.78, 1 at 2.92"}, "Bader charge": -0.51}], "structure": {"elements, in order": "Si32Ti16Si48Ti23", "positions": [[-8.2493, 9.6498, 6.8254], [-10.628, 11.5668, 7.7549], [-9.4946, 13.7993, 8.0337], [-8.316, 10.9809, 8.9632], [-7.0493, 14.3853, 6.8254], [-9.428, 16.3023, 7.7549], [-7.1373, 4.3284, 8.0337], [-7.116, 15.7164, 8.9632], [-4.692, 4.9144, 6.8254], [-7.0707, 6.8314, 7.7549], [-5.9373, 9.0639, 8.0337], [-4.7587, 6.2455, 8.9632], [-3.492, 9.6498, 6.8254], [-5.8707, 11.5668, 7.7549], [-4.7373, 13.7993, 8.0337], [-3.5587, 10.9809, 8.9632], [-2.292, 14.3853, 6.8254], [-3.5133, 2.0959, 7.7549], [-2.3799, 4.3284, 8.0337], [-1.2013, 1.51, 8.9632], [-13.0067, 9.6498, 6.8254], [-2.3133, 6.8314, 7.7549], [-1.1799, 9.0639, 8.0337], [-13.0734, 10.9809, 8.9632], [-11.8067, 14.3853, 6.8254], [-1.1133, 11.5668, 7.7549], [-11.8946, 4.3284, 8.0337], [-11.8734, 15.7164, 8.9632], [-9.4493, 4.9144, 6.8254], [-11.828, 6.8314, 7.7549], [-10.6946, 9.0639, 8.0337], [-9.516, 6.2455, 8.9632], [-8.272, 12.1753, 6.5], [-7.0933, 13.1908, 9.2886], [-5.9147, 2.7044, 6.5], [-4.736, 3.7199, 9.2886], [-4.7147, 7.4399, 6.5], [-3.536, 8.4554, 9.2886], [-3.5147, 12.1753, 6.5], [-2.336, 13.1908, 9.2886], [-1.1573, 2.7044, 6.5], [-13.0507, 8.4554, 9.2886], [-13.0294, 12.1753, 6.5], [-11.8507, 13.1908, 9.2886], [-11.8294, 16.9108, 6.5], [-9.4933, 3.7199, 9.2886], [-9.472, 7.4399, 6.5], [-8.2933, 8.4554, 9.2886], [-9.4445, 12.5674, 10.4492], [-8.2697, 9.8237, 11.4993], [-7.0991, 12.0883, 11.8671], [-9.5925, 13.9049, 12.4274], [-7.1425, 11.0111, 14.1105], [-9.0953, 13.8861, 14.6807], [-7.0607, 3.1136, 10.4669], [-7.0776, 14.5558, 11.4518], [-4.7685, 2.4996, 11.9394], [-7.2767, 4.5273, 12.4455], [-8.7297, 16.3855, 15.5349], [-6.6319, 4.2478, 14.6759], [-5.8899, 7.8504, 10.4598], [-4.7164, 5.0811, 11.5223], [-3.5859, 7.299, 11.7103], [-5.9796, 9.1889, 12.5016], [-3.6184, 5.9289, 14.0074], [-5.8697, 9.1159, 14.843], [-4.6983, 12.5812, 10.4654], [-3.523, 9.7954, 11.4882], [-2.3792, 12.0067, 11.7705], [-4.8428, 13.9022, 12.5396], [-2.3871, 10.8302, 14.2363], [-4.6047, 14.1702, 14.8231], [-2.3719, 3.1028, 10.49], [-2.3338, 14.4887, 11.4946], [-13.1012, 7.2624, 11.7858], [-2.2334, 4.4257, 12.5566], [-13.1061, 6.1257, 14.2272], [-2.855, 3.8002, 14.7819], [-1.1422, 7.839, 10.4686], [-13.0208, 9.7827, 11.5007], [-11.9036, 12.0102, 11.7581], [-1.1772, 9.1946, 12.5118], [-11.9456, 10.8562, 14.213], [-1.1089, 8.8785, 14.8473], [-13.0375, 17.3147, 10.4539], [-11.8517, 14.53, 11.5081], [-10.7563, 16.775, 11.7522], [-11.8634, 4.4448, 12.5172], [-10.7417, 15.6044, 14.3387], [-12.9441, 18.437, 14.855], [-10.6602, 7.842, 10.4775], [-9.4955, 5.0736, 11.4939], [-8.3576, 7.2937, 11.777], [-10.7259, 9.178, 12.54], [-8.2452, 6.0971, 14.2445], [-10.6571, 8.9343, 14.885], [-10.6827, 10.3851, 10.2139], [-9.5198, 11.4112, 13.1275], [-9.4909, 15.134, 10.1995], [-8.4083, 16.1567, 12.9207], [-4.9882, 2.032, 14.5687], [-7.1357, 5.6711, 10.1899], [-5.9549, 6.6938, 13.105], [-3.5532, 8.5352, 13.9015], [-5.9485, 10.4015, 10.2106], [-4.7204, 11.363, 13.188], [-2.3657, 13.3134, 13.9449], [-4.7397, 15.1147, 10.2216], [-2.3623, 1.8719, 13.1204], [-13.1273, 8.6015, 13.9508], [-2.3766, 5.641, 10.2045], [-1.1872, 6.7055, 13.0804], [-11.8187, 13.334, 13.9269], [-1.1895, 10.3872, 10.2022], [-13.0539, 16.1505, 13.1592], [-9.3975, 3.8418, 13.9623], [-11.8993, 5.6535, 10.2075], [-10.7013, 6.6774, 13.1698], [-8.3044, 8.6315, 13.9357]]}}}}, "for reference, copper's vacancy on (111), calculated alike": {"migration barrier, eV": {"r²SCAN": 0.74, "PBEsol": 0.75, "RPBE": 0.63}, "activation energy, with its formation, eV": {"r²SCAN": 1.61, "PBEsol": 1.68, "RPBE": 1.35}}, "doubts": ["Some of these results are doubtful; see the notes after them."], "notes_on_the_results": {"doubts": ["The search found other magnetic states, lower by up to 0.06 eV in r²SCAN. Their energies are used, but their structures weren't relaxed again. r²SCAN tends to overstate metals' magnetism.", "We chose this cut among ideal ones. "]}, "run_times": ["r²SCAN relaxation of the crystal, and its stresses in each functional, in the DFT code (6 atoms): 114 s on 16 vCPUs (AMD EPYC).", "r²SCAN relaxation of the clean face in the DFT code (15 atoms): 16 s on 16 vCPUs (AMD EPYC).", "r²SCAN relaxation (90 atoms): 27 s on 16 vCPUs (AMD EPYC).", "r²SCAN single point, with a search for lower electronic states, in the DFT code, 18 runs (90 to 119 atoms): 259 to 1,121 s each on 16 vCPUs (AMD EPYC, Intel Xeon).", "PBEsol single point, with a search for lower electronic states, in the DFT code, 13 runs (89 to 90 atoms): 13 to 19 s each on one H200.", "RPBE single point, with a search for lower electronic states, in the DFT code, 11 runs (89 to 90 atoms): 13 to 23 s each on one H200.", "r²SCAN vibrations in the DFT code, 2 runs (89 to 90 atoms): 56 to 257 s each on one H200.", "search for forms and paths on a learned potential, 2 runs (89 to 119 atoms): 2,515 to 3,747 s each on 16 vCPUs (AMD EPYC).", "r²SCAN single points on proposed structures in the DFT code, 4 runs (89 atoms): 9 to 14 s each on one H200.", "r²SCAN relaxation, 8 runs (89 atoms): 8 to 13 s each on one H200.", "r²SCAN climbing-image elastic band in the DFT code, 6 runs (89 atoms): 20 to 53 s each on one H200.", "r²SCAN climbing-image elastic band in the DFT code, 44 runs (89 to 119 atoms): 18 to 95 s each on one H100.", "r²SCAN single point, with a search for lower electronic states, in the DFT code, 23 runs (89 to 120 atoms): 19 to 37 s each on one H100.", "r²SCAN single point, with a search for lower electronic states, in the DFT code, 8 runs (89 atoms): 18 to 27 s each on one H200.", "RPBE single point, with a search for lower electronic states, in the DFT code, 24 runs (89 to 120 atoms): 15 to 32 s each on one H100.", "r²SCAN vibrations in the DFT code, 3 runs (89 to 120 atoms): 77 to 290 s each on one H100.", "search for forms and paths on a learned potential, 2 runs (89 to 119 atoms): 2,225 to 2,850 s each on 32 vCPUs (Intel Xeon).", "r²SCAN single points on proposed structures in the DFT code, 11 runs (89 to 119 atoms): 10 to 32 s each on one H100.", "r²SCAN relaxation, 33 runs (89 to 120 atoms): 10 to 23 s each on one H100.", "PBEsol single point, with a search for lower electronic states, in the DFT code, 22 runs (119 to 120 atoms): 15 to 25 s each on one H100.", "r²SCAN climbing-image elastic band in the DFT code, 6 runs (119 atoms): 392 to 1,667 s each on 16 vCPUs (AMD EPYC, Intel Xeon).", "PBEsol single point, with a search for lower electronic states, in the DFT code, 14 runs (119 atoms): 115 to 582 s each on 16 vCPUs (AMD EPYC, Intel Xeon).", "RPBE single point, with a search for lower electronic states, in the DFT code, 14 runs (119 atoms): 122 to 484 s each on 16 vCPUs (AMD EPYC, Intel Xeon).", "r²SCAN vibrations, for some of the atoms, in the DFT code, 27 runs (119 atoms): 93 to 116 s each on one H100.", "r²SCAN vibrations, for some of the atoms, in the DFT code, 3 runs (119 atoms): 2,337 to 8,603 s each on 16 vCPUs (AMD EPYC, Intel Xeon)."]}